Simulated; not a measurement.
{"formula": "Y3Co2Pt", "space_group": "P4/mmm", "property": "plasma frequency and Fermi velocity", "method": {"name": "r²SCAN", "program": "The DFT code and BoltzTraP2 26.3.1", "known_error": "In our tests on 28 metals, its plasma frequencies missed the measured ones by 13% in the median and were mostly too high, most of all in the magnets Fe and FeSn, at 1.7 and 2.6 times the measured."}, "notes": ["BoltzTraP2 interpolated the bands from 180 irreducible k-points. The sums over the Fermi surface are at 300 K, without spin–orbit coupling. The plasma frequency is Drude's, unscreened. All electrons are taken to have one mean free path λ, which isn't calculated. Correlations that make electrons heavier are left out.", "These are the figures of the magnetic order that is given, and can change much with that order.", "The remaining notes are on the crystal's structure and ground state.", "r²SCAN puts the magnetic metals Cr, Fe and Co too low in energy beside many of their compounds, so one that has been made can seem unstable, most of all where that element is among its competing phases.", "r²SCAN can give a metal moments that are too large, or that the real one lacks, and can choose the wrong order."], "structure": {"cell": {"a": 3.436, "c": 10.193}, "sites": [["Y", "1a", 0, 0, 0], ["Y", "2g", 0, 0, 0.3289], ["Pt", "1d", 0.5, 0.5, 0.5], ["Co", "2h", 0.5, 0.5, 0.1686]], "relaxed_in": "r²SCAN", "starting_structure": "a guess, made by putting other elements into a known structure and scaling its cell"}, "values": {"plasma_frequency_eV": 4.58, "rms_fermi_velocity_1e5_m_per_s": 6.51, "resistivity_times_mean_free_path_1e-16_ohm_m2": 16.2, "lowest_plasma_frequency_eV": 4.22, "highest_plasma_frequency_eV": 4.76, "resistivity_times_mean_free_path_along_best_axis_1e-16_ohm_m2": 14.6, "resistivity_times_mean_free_path_along_worst_axis_1e-16_ohm_m2": 20.8, "spin_polarisation_of_current_percent": 58}, "ground_state": {"method": "r²SCAN", "program": "dft", "energy_above_hull_meV_per_atom": 56, "magnetic_order": "ferromagnetic"}, "notes_on_the_results": {"notes": ["The plasma frequency is 4.76 eV in the ab plane and 4.22 along c, with a root mean square of 4.58.", "The resistivity times λ is 14.6 × 10⁻¹⁶ Ω m² in the ab plane and 20.8 along c, with a harmonic mean of 16.2.", "The mean plasma frequency is 4.07 eV for the majority spin and 2.10 eV for the minority spin, which add in squares. In these sums the two spins have 0.27 and 0.11 states per eV and atom, with root-mean-square velocities of 6.92 and 5.44 × 10⁵ m/s. With one relaxation time, the current's spin polarisation is 58%, in favour of the majority spin."]}, "run_times": {"this_property": ["r²SCAN single point with band energies (6 atoms, 726 k-points, bands at 72 k-points, spin-polarised): 25 s on 4 vCPUs (AMD EPYC).", "r²SCAN single point with band energies, 2 runs (6 atoms, 726 k-points, spin-polarised): 12 s (bands at 180 k-points) and 15 s (bands at 320 k-points) on 16 vCPUs (AMD EPYC).", "BoltzTraP2, band interpolation and Boltzmann transport, 2 runs (6 atoms, 10 bands): 14 s (180 irreducible k-points) and 18 s (72 irreducible k-points) on 4 vCPUs (AMD EPYC).", "Together these used 11 vCPU-minutes."]}}